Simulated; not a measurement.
{"formula": "V2RhIr", "space_group": "Cmmm", "property": "magnetic moments under pressure", "method": {"name": "r²SCAN, from cells of slightly less and more volume with the shape and atoms relaxed, at 0 K", "program": "dft", "known_error": "In our tests of r²SCAN on three strongly magnetic metals, the net moment's fall with pressure was within 12% of the measured one in two of them, but three times too small in YFe₂, and in 29 crystals whose d ln m/d ln V was 1 or more, another meta-GGA found no magnetic order in half, and typically differed by a factor of two in the rest."}, "notes": ["The values leave out spin–orbit coupling."], "caution": "The crystal's structure or ground state is in some doubt; see the notes after the results.", "structure": {"cell": {"a": 7.101, "b": 7.724, "c": 3.97}, "sites": [["V", "2a", 0, 0, 0], ["V", "2b", 0.5, 0, 0], ["V", "4j", 0, 0.2124, 0.5], ["Rh", "4e", 0.25, 0.25, 0], ["Ir", "4h", 0.2796, 0, 0.5]], "relaxed_in": "r²SCAN", "starting_structure": "a calculated one, made by putting other elements into a structure from the Materials Project or the Crystallography Open Database and relaxing it with the learned potential PET-OMat"}, "values": {"log_moment_slope_with_log_volume": 9.46, "hydrostatic_bulk_modulus_GPa": 251}, "ground_state": {"method": "r²SCAN", "program": "dft", "energy_above_hull_meV_per_atom": 21, "magnetic_order": "antiferromagnetic"}, "notes_on_the_results": {"notes": ["With 2% less and more volume (steps of 0.02 in ln V), and the shape and atoms relaxed, in the same magnetic order, the pressure changes by +5.27 and −4.78 GPa, which is a bulk modulus of 251 GPa. Each 1% of volume changes a by 0.25%, b by 0.36% and c by 0.39%.", "The integral of the spin density's size, which is 0.25 μB per atom, changes by −20.22% when squeezed and by +17.63% when stretched, so d ln m/d ln V is 9.46.", "The remaining notes are on the crystal's structure and ground state.", "DFT often gives a metal weak moments that the real one lacks, so this one's may not be real."]}, "run_times": {"this_property": ["r²SCAN relaxation in a fixed cell, 7 runs (8 atoms, 784 k-points, spin-polarised): from 54 s (2 steps) to 87 s (3 steps) on 16 vCPUs (Intel Xeon), summing to 7.7 min."]}}